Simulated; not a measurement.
{"formula": "Y2Zn", "space_group": "Pnma", "property": "orbital make-up of the electronic states", "method": {"name": "r²SCAN, with Löwdin's projections of the states", "program": "our DFT code", "known_error": "In our tests on 61 crystals, our DFT code and VASP agreed within 0.05 eV on a centre and 1 point on a share nine times in ten, but another choice of orbitals often changes a share by 10 to 60% of itself, and typically moves a centre by 0.1 eV, or by 0.3 for an early metal's d and 0.7 for a metal's p."}, "notes": ["Our DFT code projects the states on free atoms' orbitals, made orthogonal by Löwdin's method, and our own script averages over energy, so counts and shares are approximate.", "A shell's centre is the mean energy of the middle 80% of its filled states, over all its element's atoms, and its marks are the means around their 10% and 90% points. Its count includes its share of the bonds, so a formally empty shell has one too.", "In our tests against measurement (in arXiv:1505.05245 and arXiv:2007.11150), r²SCAN put the d states of Zn and Cd 1.6 to 3.2 eV too high.", "Energies are from the Fermi level, and states are counted down to −17 eV. A shell may have gaps between its marks, so its centre is a mean and needn't be a level. Weight in a distant band can pull a mark far out, and the centre too.", "Densities of states are of both spins, and are converged to about 5%, except beside narrow peaks and in dips. Those at the Fermi level are averaged over about 0.1 eV, so beside a steep edge they take in its tail.", "The rest of the states lies in shells that aren't named, such as most elements' outer s, or in no orbital, as between the atoms. Most metals' empty p shells aren't projected on, so their neighbours' counts and shares take in part of that weight.", "The d shell of Y is wide enough to take in part of the neighbours' states, so its weight in the filled states and at the Fermi level can be too high."], "values": {"filled_shells": {"Y 4d": {"electrons_per_atom": 2.3, "centre_eV": -1.34, "lower_mark_eV": -3.8, "upper_mark_eV": -0.4}, "Zn 3d": {"electrons_per_atom": 9.9, "centre_eV": -7.15, "lower_mark_eV": -7.2, "upper_mark_eV": -7.1}}, "states_at_the_fermi_level_per_eV_per_atom": 0.32, "mean_states_per_eV_per_atom_in_ranges_from_the_fermi_level": {"−1.5 to 0 eV": 0.88, "−0.3 to 0 eV": 0.42, "0 to 0.3 eV": 0.53, "0 to 1.5 eV": 1.1}, "shares_at_the_fermi_level_percent": {"Y 4d": 81, "Zn 3d": 1, "the rest": 18}, "states_at_the_fermi_level_per_eV_per_atom_of_its_element": {"Y 4d": 0.39, "Zn 3d": 0.009}}, "structure": {"cell": {"a": 6.851, "b": 5.018, "c": 9.035}, "sites": [["Y", "4c", 0.0149, 0.25, 0.1886], ["Y", "4c", 0.1639, 0.25, 0.5785], ["Zn", "4c", 0.2326, 0.25, 0.9008]], "relaxed_in": "r²SCAN", "starting_structure": "a calculated one from the Open Quantum Materials Database"}, "ground_state": {"method": "r²SCAN", "program": "our DFT code", "energy_above_hull_meV_per_atom": 0, "magnetic_order": "none"}, "notes_on_the_results": {"notes": ["Within 1.5 eV of the Fermi level the density of states, per eV and atom and averaged over about 0.1 eV, is highest (1.36) at +0.85 eV. Within 1.5 eV of the Fermi level it is lowest (0.31) at −0.05 eV."]}, "run_times": {"this_property": ["Our DFT code, r²SCAN single point with density of states (12 atoms, 140 k-points, 1,040-point k-mesh for the density of states): 35 s on 16 vCPUs (AMD EPYC)."]}}